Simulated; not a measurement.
{"formula": "FePt3Zn", "space_group": "C2/c", "property": "orbital make-up of the electronic states", "method": {"name": "r²SCAN, with Löwdin's projections of the states", "program": "our DFT code", "known_error": "In our tests on 61 crystals, our DFT code and VASP agreed within 0.05 eV on a centre and 1 point on a share nine times in ten, but another choice of orbitals often changes a share by 10 to 60% of itself, and typically moves a centre by 0.1 eV, or by 0.3 for an early metal's d and 0.7 for a metal's p."}, "notes": ["Our DFT code projects the states on free atoms' orbitals, made orthogonal by Löwdin's method, and our own script averages over energy, so counts and shares are approximate.", "A shell's centre is the mean energy of the middle 80% of its filled states, over all its element's atoms, and its marks are the means around their 10% and 90% points. Its count includes its share of the bonds, so a formally empty shell has one too.", "In our tests against measurement (in arXiv:1505.05245 and arXiv:2007.11150), r²SCAN put the d states of Zn and Cd 1.6 to 3.2 eV too high.", "Energies are from the Fermi level, and states are counted down to −12 eV, or −17 for Zn 3d. A shell may have gaps between its marks, so its centre is a mean and needn't be a level. Weight in a distant band can pull a mark far out, and the centre too.", "Densities of states are of both spins, and are converged to about 5%, except beside narrow peaks and in dips. Those at the Fermi level are averaged over about 0.1 eV, so beside a steep edge they take in its tail.", "The rest of the states lies in shells that aren't named, such as most elements' outer s, or in no orbital, as between the atoms. Most metals' empty p shells aren't projected on, so their neighbours' counts and shares take in part of that weight.", "These states are calculated without spin–orbit coupling, which would split Pt 5d.", "The remaining notes are on the crystal's structure and ground state.", "r²SCAN puts the magnetic metals Cr, Fe and Co too low in energy beside many of their compounds, so one that has been made can seem unstable, most of all where that element is among its competing phases.", "r²SCAN can give a metal moments that are too large, or that the real one lacks, and can choose the wrong order."], "values": {"filled_shells": {"Fe 3d": {"electrons_per_atom": 6.4, "centre_eV": -3.83, "lower_mark_eV": -5.7, "upper_mark_eV": -1.1}, "Pt 5d": {"electrons_per_atom": 9.1, "centre_eV": -3.42, "lower_mark_eV": -6.0, "upper_mark_eV": -1.1}, "Zn 3d": {"electrons_per_atom": 10.0, "centre_eV": -7.35, "lower_mark_eV": -7.6, "upper_mark_eV": -6.0}}, "states_at_the_fermi_level_per_eV_per_atom": 0.46, "mean_states_per_eV_per_atom_in_ranges_from_the_fermi_level": {"−1.5 to 0 eV": 0.78, "−0.3 to 0 eV": 0.55, "0 to 0.3 eV": 0.46, "0 to 1.5 eV": 0.65}, "shares_at_the_fermi_level_percent": {"Pt 5d": 49, "Fe 3d": 24, "the rest": 27}, "states_at_the_fermi_level_per_eV_per_atom_of_its_element": {"Fe 3d": 0.54, "Pt 5d": 0.37, "Zn 3d": 0.01}}, "structure": {"cell": {"a": 4.529, "b": 14.481, "c": 4.532, "beta": 103.88}, "sites": [["Fe", "4e", 0, 0.1469, 0.25], ["Pt", "4e", 0, 0.5599, 0.25], ["Pt", "4e", 0, 0.7504, 0.25], ["Pt", "4e", 0, 0.9425, 0.25], ["Zn", "4e", 0, 0.3495, 0.25]], "relaxed_in": "r²SCAN", "starting_structure": "a calculated one from the Alexandria database"}, "ground_state": {"method": "r²SCAN", "program": "our DFT code", "energy_above_hull_meV_per_atom": 52, "magnetic_order": "ferromagnetic"}, "notes_on_the_results": {"notes": ["Within 1.5 eV of the Fermi level the density of states, per eV and atom and averaged over about 0.1 eV, is highest (1.11) at −1.20 eV. Within 1.5 eV of the Fermi level it is lowest (0.39) at +0.60 eV."]}, "run_times": {"this_property": ["Our DFT code, r²SCAN single point with density of states (10 atoms, 648 k-points, 3,840-point k-mesh for the density of states, spin-polarised): 1.9 min on 16 vCPUs (AMD EPYC)."]}}